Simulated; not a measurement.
{"reaction": "HfEt4 + HF → HfEt3F + C2H6", "what": "Exchange of Et in tetraethylhafnium with HF, in the gas", "ligands": {"Et": "ethyl"}, "about": "Each species is calculated as one uncharged molecule in vacuum, in its lowest form found, whatever its form in a real solid, liquid or vapour. Molecules are chosen to fill series, and some have never been made.", "series": ["Exchange of Et in MEt4 with HF, in the gas", "Exchange of X in HfX4 with HF, in the gas", "Exchange of Et in HfEt4 with a co-reactant, in the gas"], "method": {"program": "The DFT code, in Gaussian basis sets, with all electrons and scalar relativity (X2C).", "structures": "Shapes, conformers and spins were searched with the learned potential OrbMol-v2. The lowest few of each spin were then relaxed in PBE0-D3(BJ), which also gave the harmonic vibrations. That used x2c-TZVPPall on C and H, and the energies' basis on other atoms.", "energies": "Single points on those structures, each with a search for lower electronic states, in x2c-TZVPPall (quadruple zeta from K on) with added diffuse functions, and with no counterpoise correction. Open shells are unrestricted, and so is a singlet where that lowers it. Each species has the spin that is lowest in ωB97M-V, which is the main method. ωB97M(2) is a double hybrid.", "CCSD(T)": "On restricted Hartree–Fock orbitals, in x2c-TZVPPall, plus MP2's change on going to x2c-QZVPPall with added diffuse functions. Hf to Hg instead have cc-pwCVTZ-PP and cc-pwCVQZ-PP, with core potentials. The valence is correlated, with any shells just under it, and the rest is frozen. It isn't extrapolated to a complete basis.", "thermal_terms": "An ideal gas at 1 bar, of rigid rotors with PBE0-D3(BJ)'s unscaled harmonic vibrations. The entropy of modes under about 100 cm⁻¹ is damped by Grimme's formula. Only one conformer counts, so entropies and free energies of floppy molecules are rough. All the methods share these terms, and the spin–orbit shift.", "charges_and_bond_orders": "Intrinsic charges and spin populations come from the DFT code's own form of intrinsic atomic orbitals, and bond orders are Wiberg–Mayer indices in similar orbitals.", "spin_orbit_coupling": "Its shift is that of self-consistent two-component PBE0, in a triple-zeta basis with spin–orbit core potentials on heavy atoms. A light degenerate radical has its first-order lowering instead, and a free F, Cl or Br atom has its hydride's shift plus that lowering (an atom's from the DFT code's built-in PBE atom)."}, "check_against_measurements": "On 30 measured exchange enthalpies (nearly all the mean, per ligand, of replacing all of a centre's halides, methyls or hydrides with HF or water), ωB97M-V is off by a mean of 5 kJ/mol (11%), and passes the marks that were set beforehand. Its changes between like molecules are 19% off, and 58 of the 58 clear ones have the right sign. The other methods' mean errors are PBE0-D3(BJ) 15% on 32, r²SCAN-D4 10% on 32, ωB97M(2) 9.7%, CCSD(T) 7.6%. Cases that the two ωB97M functionals were probably fitted to don't count for those.", "check_of_the_search": "Of 139 random reactions that were searched again, with 2.5 times the effort and other random starts, 0 of 263 species and 2 of 32 saddles came out over 4 kJ/mol lower. The largest fall in a barrier was 41 kJ/mol (13%). The reaction enthalpies moved by a mean of 0.1 kJ/mol (0.04%). That leaves out 1 whose repeat hadn't ended.", "products_less_reactants": {"enthalpy_at_298_K_kJ_per_mol": {"ωB97M-V": -247.1, "PBE0-D3(BJ)": -239.9, "r²SCAN-D4": -251.4, "ωB97M(2)": -246.7, "CCSD(T)": -251.0}, "agreement": "The 5 values agree on its sign. They span 12 kJ/mol, or 5% of ωB97M-V's.", "its_parts_kJ_per_mol": {"ωB97M-V electronic energy": -255.3, "spin–orbit shift": 0.6, "PBE0-D3(BJ) zero-point energy": 12.6, "heating to 298 K": -5.0}, "PBE0-D3(BJ)_entropy_at_298_K_J_per_mol_K": 1, "ωB97M-V_Gibbs_energy_at_1_bar_kJ_per_mol": {"298 K": -247, "500 K": -249, "700 K": -250}, "D3(BJ)_dispersion's_part_of_PBE0's_value_kJ_per_mol": 8.7}, "barrier": {"path": "One step, in the reactant's spin, in which one molecule of the co-reactant binds to the centre, and passes a hydrogen to the leaving ligand's donor atom. No other mechanism was searched, and one may be faster. Any complex of the two reactants isn't calculated here. Where a Lewis acid meets a base such as NH3 or H2O, the barrier from their complex can be higher by 100 kJ/mol or more.", "no_result": "In 32 tries the learned potential OrbMol-v2 found no saddle point that joins these reactants and products. That doesn't show that there is none."}, "species": [{"species": "HfEt4", "name": "tetraethylhafnium", "formula": "C8H20Hf", "spin": "singlet", "starts_relaxed": {"by the learned potential": 32, "by DFT, until clearly higher": 3}, "in_PBE0-D3(BJ)": {"bonds_to_the_centre": [{"ligand": "Et", "count": 4, "distances_Å": {"Hf–C": 2.208}, "bond_order": 0.85, "relaxed_force_constant_N_per_m": 187, "ligand's_intrinsic_charge_e": -0.38}], "angles_degrees": {"C–Hf–C": [108, 109, 110, 111]}, "centre's_charge_e": {"intrinsic": 1.51, "Bader": 2.26}, "dipole_moment_D": 0.0, "highest_filled_level_eV": -6.73, "orbital_gap_eV": 6.16, "zero_point_energy_kJ_per_mol": 661.3, "entropy_at_298_K_J_per_mol_K": 564, "strongest_harmonic_infrared_bands_[cm⁻¹,km/mol]": [[431, 72], [906, 58], [3020, 193], [3076, 138], [3092, 130]], "atoms_Å": "Hf 0.000 0.000 0.000; C -2.874 0.414 1.051; C -2.025 0.868 -0.140; H -3.021 -0.670 1.054; H -2.407 0.672 2.007; H -3.870 0.867 1.061; H -1.942 1.964 -0.147; H -2.515 0.599 -1.084; C 0.539 2.302 2.158; C 1.074 0.955 1.670; H 1.118 2.711 2.992; H 0.557 3.054 1.364; H -0.497 2.229 2.498; H 1.079 0.227 2.497; H 2.128 1.055 1.370; C 1.963 -0.850 -2.378; C 1.110 0.316 -1.877; H 1.363 -1.747 -2.556; H 2.480 -0.624 -3.317; H 2.734 -1.127 -1.653; H 1.736 1.210 -1.743; H 0.366 0.597 -2.639; C -1.176 -2.774 -0.673; C -0.211 -2.169 0.351; H -1.271 -3.860 -0.579; H -2.184 -2.360 -0.575; H -0.853 -2.580 -1.702; H 0.777 -2.643 0.264; H -0.555 -2.380 1.372"}}, {"species": "HF", "name": "hydrogen fluoride", "formula": "HF", "smiles": "F", "spin": "singlet"}, {"species": "HfEt3F", "name": "triethylfluorohafnium", "formula": "C6H15FHf", "spin": "singlet", "starts_relaxed": {"by the learned potential": 32, "by DFT, until clearly higher": 3}, "in_PBE0-D3(BJ)": {"bonds_to_the_centre": [{"ligand": "Et", "count": 3, "distances_Å": {"Hf–C": 2.202}, "bond_order": 0.85, "relaxed_force_constant_N_per_m": 193, "ligand's_intrinsic_charge_e": -0.38}, {"ligand": "F", "count": 1, "distances_Å": {"Hf–F": 1.898}, "bond_order": 0.88, "relaxed_force_constant_N_per_m": 393, "ligand's_intrinsic_charge_e": -0.48}], "angles_degrees": {"C–Hf–C": [107, 108], "C–Hf–F": [111, 112]}, "centre's_charge_e": {"intrinsic": 1.62, "Bader": 2.38}, "dipole_moment_D": 1.37, "highest_filled_level_eV": -6.99, "orbital_gap_eV": 6.39, "zero_point_energy_kJ_per_mol": 502.6, "entropy_at_298_K_J_per_mol_K": 511, "strongest_harmonic_infrared_bands_[cm⁻¹,km/mol]": [[514, 80], [642, 117], [3023, 105], [3079, 105], [3098, 81]], "atoms_Å": "Hf 0.000 0.000 0.000; C -2.394 -1.925 -0.423; C -1.357 -1.604 0.659; H -3.018 -2.785 -0.164; H -3.070 -1.084 -0.597; H -1.926 -2.161 -1.385; H -0.744 -2.493 0.869; H -1.854 -1.360 1.605; C -1.584 1.393 -2.347; C -1.246 1.599 -0.867; H -2.067 0.427 -2.525; H -2.264 2.158 -2.731; H -0.690 1.420 -2.974; H -0.784 2.583 -0.715; H -2.172 1.620 -0.273; C 2.235 0.211 -2.172; C 1.253 -0.822 -1.614; H 1.729 1.128 -2.492; H 2.977 0.502 -1.425; H 2.786 -0.158 -3.043; H 1.789 -1.720 -1.285; H 0.568 -1.160 -2.407; F 1.080 0.638 1.425"}}, {"species": "C2H6", "name": "ethane", "formula": "C2H6", "smiles": "CC", "spin": "singlet"}], "run_times": ["search over shapes, conformers and spins, with the learned potential OrbMol-v2, 4 runs (2 to 29 atoms): 10 to 189 s each on 4 vCPUs (AMD EPYC, Intel Xeon).", "PBE0-D3(BJ) relaxations and vibrations, in the DFT code (29 atoms): 539 s on 16 vCPUs (AMD EPYC).", "single points in four functionals, with PBE0's charges and bond orders, in the DFT code (29 atoms): 164 s on 16 vCPUs (AMD EPYC).", "PBE0-D3(BJ) relaxations and vibrations, in the DFT code, 2 runs (2 to 8 atoms): 4 to 12 s each on 4 vCPUs (AMD EPYC).", "single points in four functionals, with PBE0's charges and bond orders, in the DFT code, 2 runs (2 to 8 atoms): 9 to 19 s each on 4 vCPUs (AMD EPYC).", "PBE0-D3(BJ) relaxations and vibrations, in the DFT code (23 atoms): 671 s on 8 vCPUs (AMD EPYC).", "single points in four functionals, with PBE0's charges and bond orders, in the DFT code (23 atoms): 158 s on 8 vCPUs (AMD EPYC).", "PBE0 single points without and with spin–orbit coupling, in the DFT code, 2 runs (23 to 29 atoms): 18 to 25 s each on 8 vCPUs (AMD EPYC).", "CCSD(T) in a triple-zeta basis, and MP2 in a quadruple-zeta one, in the DFT code (29 atoms): 41 s on one H200.", "PBE0 single points without and with spin–orbit coupling, in the DFT code, 2 runs (2 to 8 atoms): 3 to 5 s each on 4 vCPUs (AMD EPYC).", "CCSD(T) in a triple-zeta basis, and MP2 in a quadruple-zeta one, in the DFT code, 2 runs (2 to 8 atoms): 3 to 8 s each on 4 vCPUs (AMD EPYC).", "CCSD(T) in a triple-zeta basis, and MP2 in a quadruple-zeta one, in the DFT code (23 atoms): 679 s on 32 vCPUs (AMD EPYC).", "search for the saddle point, with the learned potential OrbMol-v2 (31 atoms): 1,601 s on 4 vCPUs (AMD EPYC)."]}